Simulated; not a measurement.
{"formula": "K2LiMoCl6", "space_group": "R-3m", "property": "orbital make-up of the electronic states", "method": {"name": "r²SCAN+U+rVV10 (U = 2.7 eV on Mo), with Löwdin's projections of the states", "program": "our DFT code", "known_error": "In our tests on eleven compounds of Cr to Ni, VASP's U, which acts on other orbitals than our DFT code's, gave the d states 1 to 9 points more of the valence edge, in one made the lowest empty state another band's, and moved the d states' centre up by up to 0.4 eV and the anion's p down by up to 0.6 in the five where those were compared, while another choice of orbitals often changes a share by 10 to 60% of itself."}, "notes": ["Our DFT code projects the states on free atoms' orbitals, made orthogonal by Löwdin's method, and our own script averages over energy, so counts and shares are approximate.", "A shell's centre is the mean energy of the middle 80% of its filled states, over all its element's atoms, and its marks are the means around their 10% and 90% points. Its count includes its share of the bonds, so a formally empty shell has one too.", "Energies are from the valence-band top, and states are counted down to −17 eV. A shell may have gaps between its marks, so its centre is a mean and needn't be a level. Weight in a distant band can pull a mark far out, and the centre too.", "The U lowers the filled states of the shell that it acts on and raises the empty ones, so these figures depend on its size.", "The shares of the highest filled and the lowest empty state are means over any states that are degenerate with them. Those within 0.3 eV can differ, since a flatter band nearby can outweigh that state.", "The rest of the states lies in shells that aren't named, such as most elements' outer s, or in no orbital, as between the atoms. Most metals' empty p shells aren't projected on, so their neighbours' counts and shares take in part of that weight.", "The remaining notes are on the crystal's structure and ground state.", "r²SCAN+U+rVV10 can choose the wrong magnetic order, or give one to a crystal that really has none."], "caution": "The crystal's structure or ground state is in some doubt; see the notes after the results.", "structure": {"cell": {"a": 6.952, "c": 35.108}, "sites": [["K", "6c", 0, 0, 0.1264], ["K", "6c", 0, 0, 0.293], ["Li", "6c", 0, 0, 0.4136], ["Mo", "3a", 0, 0, 0], ["Mo", "3b", 0, 0, 0.5], ["Cl", "18h", 0.1652, 0.8348, 0.4587], ["Cl", "18h", 0.1652, 0.8348, 0.0407]], "relaxed_in": "r²SCAN+U+rVV10 (U = 2.7 eV on Mo)", "starting_structure": "a calculated one from the Alexandria database"}, "values": {"filled_shells": {"K 3p": {"electrons_per_atom": 6.0, "centre_eV": -12.45, "lower_mark_eV": -12.5, "upper_mark_eV": -12.4}, "Mo 4d": {"electrons_per_atom": 4.6, "centre_eV": -2.68, "lower_mark_eV": null, "upper_mark_eV": -0.2}, "Cl 3p": {"electrons_per_atom": 5.6, "centre_eV": -2.3, "lower_mark_eV": -3.9, "upper_mark_eV": -1.0}}, "shares_within_0.3_eV_of_the_valence_band_top_percent": {"Cl 3p": 52, "Mo 4d": 46, "the rest": 3}, "shares_within_0.3_eV_of_the_conduction_band_bottom_percent": {"Mo 4d": 62, "Cl 3p": 25, "the rest": 13}, "shares_of_the_highest_filled_state_percent": {"Cl 3p": 54, "Mo 4d": 45, "the rest": 2}, "shares_of_the_lowest_empty_state_percent": {"Mo 4d": 64, "Cl 3p": 21, "the rest": 15}}, "ground_state": {"method": "r²SCAN+U+rVV10", "program": "our DFT code", "energy_above_hull_meV_per_atom": 14, "magnetic_order": "antiferromagnetic"}, "notes_on_the_results": {"notes": ["Part of Mo 4d lies far down, among the s bands, which pull its lower mark down to −6.4 eV, so that isn't given as a value.", "The highest energy at which K 3p holds most of the states is −12.32 eV, and the next band begins 7.55 eV above that.", "The remaining notes are on the crystal's structure and ground state.", "The gap in r²SCAN+U+rVV10 may be too narrow, but a U on Mo or W can also open a gap in a crystal that is really a metal."]}, "run_times": {"this_property": ["Our DFT code, r²SCAN+U+rVV10 single point with density of states (40 atoms, 36 k-points, 200-point k-mesh for the density of states, spin-polarised): 5.5 min on 16 vCPUs (Intel Xeon)."]}}